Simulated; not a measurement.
{"formula": "MoTe2", "space_group": "P-6m2", "property": "point defect", "of": {"defect": "Te vacancy", "site": ["Te", "2g", 0, 0, 0.4037]}, "method": {"name": "r²SCAN+rVV10 supercell at one k-point, searched from several starting structures in PBEsol, corrected for its size, and set against HSE06's band edges", "program": "VASP 6.6.1, with our DFT code for the band edges and the permittivity, and pydefect 0.10.1 for the correction", "known_error": "Seven anion vacancies' levels were 0.6 eV from measured ones on average; formation energies were 0.5 eV off for Schottky and Frenkel pairs, nearly all in halides, and a like calculation of neutral oxygen vacancies was 0.8 eV off."}, "notes": ["Charges from +2 to −2 were calculated, in a supercell of 81 atoms whose images lie 10.6 Å apart. There, at one mean-value k-point, away from Γ, VASP relaxed 13 defect structures with PBEsol, and then, with r²SCAN+rVV10, the best at each charge that the defect held. A relaxation stops, often at its first step in the second functional, once it is predicted to gain under 4 meV more in the first or 8 meV in the second, and that gain is counted. One that runs out of steps may have up to 50 meV left. The size correction (after Kumagai and Oba) uses a static permittivity of 7.2 to 19.6 by axis. Of three sites it is on the one that is lowest at a charge of +2, by 0.02 and 0.12 eV in PBEsol. Its other charges were started only there, and on another site its levels may differ.", "The remaining notes are on the crystal's structure and ground state.", "Without spin–orbit coupling, a narrow gap in r²SCAN+rVV10 of a compound of Sb, Te, Hg or Tl can be too wide as well as too narrow."], "caution": "Some of these results are doubtful; see the notes after them.", "values": {"host_band_gap_eV": 1.28, "stable_charges": [0, -1, -2], "transition_levels": [{"charges": "0/-1", "above_valence_band_eV": 0.91, "below_conduction_band_eV": 0.36}, {"charges": "-1/-2", "above_valence_band_eV": 1.19, "below_conduction_band_eV": 0.09}], "formation_energy_with_fermi_level_at_valence_band_top_eV": {"0": 2.5, "-1": 3.41, "-2": 4.6}, "formation_energy_with_fermi_level_in_mid_gap_eV": 2.5, "growth_for_these_energies": {"favours_the_defect": "most", "chemical_potentials_from_elements_at_0_K_eV": {"Te": -0.31}, "in_equilibrium_with": ["solid Mo₃Te₄ from the Materials Project"]}, "opposite_growth": {"chemical_potentials_from_elements_at_0_K_eV": {"Te": 0.0}, "in_equilibrium_with": ["elemental Te"], "adds_to_formation_energy_eV": 0.31}, "unpaired_electrons": {"0": 0, "-1": 1, "-2": 0}, "capture_of_a_carrier": {"charge_before": -1, "captures": "hole", "zero_phonon_line_eV": 0.91, "relaxation_energy_eV": 0.1, "mean_phonon_energy_meV": 19, "huang_rhys_factor": 5.2, "classical_barrier_to_nonradiative_capture_eV": 1.71, "emission_peak_if_radiative_eV": 0.82, "emission_width_at_300_K_eV": 0.17}}, "structure": {"cell": {"a": 3.54, "c": 22.015}, "sites": [["Mo", "1a", 0, 0, 0], ["Mo", "2h", "1/3", "2/3", 0.3222], ["Te", "2g", 0, 0, 0.2406], ["Te", "2g", 0, 0, 0.4037], ["Te", "2h", "1/3", "2/3", 0.0815]], "relaxed_in": "r²SCAN+rVV10", "starting_structure": "a calculated one from the Alexandria database"}, "ground_state": {"method": "r²SCAN+rVV10", "program": "our DFT code", "energy_above_hull_meV_per_atom": 11, "magnetic_order": "none"}, "notes_on_the_results": {"notes": ["Aligned by the mean electrostatic potential, HSE06's valence-band top lies 0.21 eV below r²SCAN+rVV10's, and its conduction-band bottom 0.13 eV above r²SCAN+rVV10's, whose gap is 0.94 eV with the supercell's settings. These values leave out spin–orbit coupling, which narrows the ground state's gap by 0.02 eV. Unless it is said below, a deep level stays put while those edges move, so its depth changes by that edge's shift.", "At a charge of 0, its 3 nearest Mo (at first 2.72 Å away) move about 0.05 Å inwards. At a charge of −1, with one unpaired electron and 84% of the atoms' spin on three Mo, its 3 nearest Mo (at first 2.72 Å away) move about 0.05 Å inwards. At a charge of −2, its 3 nearest Mo (at first 2.72 Å away) move about 0.05 Å inwards.", "At a charge of −1 the defect can capture a hole from the valence-band top, which frees 0.91 eV. The atoms then move, by 2.0 amu^½ Å in mass-weighted distance, and give 0.10 eV to phonons, so the emission peaks at 0.82 eV. By the forces that set off that motion, the phonons' mean energy is 19 meV, and so the Huang–Rhys factor is 5.2. That makes the band 0.10 eV wide at half its height in the cold, and 0.17 eV at 300 K. The two states' parabolas cross 1.7 eV up, which is the classical barrier to capture without light. Any error in HSE06's gap passes into these energies. Stiff modes rule the phonons' mean energy, so the Huang–Rhys factor is a lower bound. In our tests in GaN, this method's emission peaks were 0.15 to 0.9 eV too low.", "That near the conduction-band bottom, and at so high a charge, (−1/−2) may not lie in the gap at all, given the error of the correction for the cell's size.", "The level (−1/−2) lies inside r²SCAN's own conduction band, and would leave the gap if it moved with that edge to HSE06's.", "The remaining notes are on the crystal's structure and ground state.", "The crystal lies 11 meV per atom above another structure of this formula, a measured one (COD 9009147) in space group P6_3/mmc."]}, "run_times": {"this_property": ["Our DFT code, r²SCAN single point, 2 runs (9 atoms): 6 s (49 k-points) and 12 s (242 k-points) on 4 vCPUs (AMD EPYC).", "Our DFT code, r²SCAN single point with band energies, 3 runs (9 atoms): from 11 s (128 k-points, bands at 4 k-points) to 22 s (162 k-points, bands at 75 k-points) on 4 vCPUs (AMD EPYC), summing to 47 s.", "Our DFT code, HSE06 single point with band energies (9 atoms, 128 k-points, bands at 3 k-points): 1.9 min on 16 vCPUs (AMD EPYC).", "Our DFT code, HSE06 single point (9 atoms, 128 k-points): 57 s on 16 vCPUs (AMD EPYC).", "Our DFT code, r²SCAN DFPT Γ-point phonons, permittivity and Born charges with their ground state (9 atoms, 162 k-points, further k-points of its own for the field's response): 67 s on 16 vCPUs (AMD EPYC).", "pydefect, finite-size charge corrections, 13 runs: 2 to 4 s each on 4 vCPUs, summing to 34 s.", "Its runs, timed or not, include those on the perfect crystal, and any on an element, but not those behind its hull of competing phases."]}}